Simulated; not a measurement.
{"material": "amorphous Hf₀.₈Zr₀.₂O₂ on GaN", "family": "amorphous insulators on GaN and silicon carbide", "design": {"channel": "GaN", "host": "Hf", "guest": "Zr", "share": 0.2, "nitrogen": 0}, "what": "one periodic stack of amorphous Hf₀.₈Zr₀.₂O₂ and GaN(0001), with two interfaces", "formula": "Ga120Hf28Zr7H18N120O79", "method": "Quenched from the melt with the learned potential PET-MAD, and partly relaxed in r²SCAN with the channel's inner planes held. The barriers use this stack's line-up, HSE06 edges for the channel, and dielectric-dependent PBE0 edges for the vibrating glass. The channel is two mirrored halves, whose backs are capped with hydrogen and face each other across a gap.", "check_against_measurements": {"summary": "Barriers for holes were compared with 18 photoemission values from three groups, mostly of simple oxides on GaN. A change of insulator within one group's values was 0.63 eV off, against 1.03 eV for predicting no change, but among the metal oxides alone it was hardly better than predicting no change. Barriers for electrons failed the same check (1.6 eV off, no better than no change), and oxynitrides, the interface's own dipole and the other properties are unchecked.", "properties": {"barrier for holes": {"bar": "missed, with an error in a change of 0.63 eV, where 0.5 was allowed and predicting no change gives 1.03", "least_change_taken_as_resolved": "0.65 eV"}}, "failed": {"barrier for electrons": "an error in a change of 1.63 eV, against a bar of 0.50 and 1.60 for predicting no change"}}, "caveats": ["The hybrid's gaps of these glasses can miss those of real films by about 2 eV either way. Silica's is 9.9 eV against a measured 8.9 (Afanas'ev and Stesmans, 2000), and MgO's barriers on GaN are 2.3 eV for holes and 0.1 for electrons, against a measured 1.2 and 2.8 (Supardan and colleagues, 2019)."], "caution": "Some of these results are doubtful; see the notes after them.", "against_photoemission": "This very pair wasn't compared. In the check's HfO₂ on GaN, the barrier for holes is 0.31 eV above the median of 2 series of measurements (whose values span 1.3 eV). This design may miss by another amount.", "quench_ps": 13.8, "barriers_ev": {"electrons": 1.463, "holes": 1.449}, "r2scan_gap_at_one_k_point_ev": 2.409, "largest_force_left_ev_angstrom": 0.075, "structure_from_learned_potential": {"lattice_angstrom": [[9.567, 5.524, 0.0], [-9.567, 5.524, 0.0], [0.0, 0.0, 44.35]], "sites_fractional": [["Ga", 0.9935, 0.4868, 0.6336], ["Ga", 0.1593, 0.8191, 0.6357], ["Ga", 0.0023, 0.9947, 0.6304], ["Ga", 0.1511, 0.3186, 0.6314], ["Ga", 0.3359, 0.6605, 0.6322], ["Ga", 0.3289, 0.1647, 0.6336], ["Ga", 0.4977, 0.4941, 0.6327], ["Ga", 0.6704, 0.8267, 0.6339], ["Ga", 0.4885, 0.9871, 0.6301], ["Ga", 0.6568, 0.3183, 0.633], ["Ga", 0.8316, 0.6604, 0.6333], ["Ga", 0.8204, 0.1554, 0.6325], ["N", 0.1641, 0.6552, 0.6191], ["N", 0.3212, 0.9927, 0.6192], ["N", 0.1655, 0.1621, 0.6167], ["N", 0.3259, 0.4878, 0.6195], ["N", 0.5032, 0.8265, 0.6177], ["N", 0.4965, 0.3281, 0.6182], ["N", 0.6649, 0.6591, 0.6182], ["N", 0.8325, 0.9948, 0.6188], ["N", 0.6562, 0.1555, 0.6169], ["N", 0.8262, 0.4894, 0.6199], ["N", 0.9983, 0.8237, 0.6178], ["N", 0.9878, 0.3227, 0.6171], ["Ga", 0.1663, 0.6655, 0.5748], ["Ga", 0.3303, 0.999, 0.5747], ["Ga", 0.1672, 0.1664, 0.5735], ["Ga", 0.3326, 0.4983, 0.5746], ["Ga", 0.5012, 0.8325, 0.5739], ["Ga", 0.4996, 0.3326, 0.5743], ["Ga", 0.6669, 0.6659, 0.5743], ["Ga", 0.833, 0.9994, 0.5744], ["Ga", 0.6658, 0.1658, 0.5736], ["Ga", 0.8324, 0.4985, 0.575], ["Ga", 0.0002, 0.8314, 0.5742], ["Ga", 0.9984, 0.3324, 0.5738], ["N", 0.0, 0.5, 0.5597], ["N", 0.1667, 0.8333, 0.5597], ["N", 0.0, 0.0, 0.5597], ["N", 0.1667, 0.3333, 0.5597], ["N", 0.3333, 0.6667, 0.5597], ["N", 0.3333, 0.1667, 0.5597], ["N", 0.5, 0.5, 0.5597], ["N", 0.6667, 0.8333, 0.5597], ["N", 0.5, 0.0, 0.5597], ["N", 0.6667, 0.3333, 0.5597], ["N", 0.8333, 0.6667, 0.5597], ["N", 0.8333, 0.1667, 0.5597], ["Ga", 0.0, 0.5, 0.5155], ["Ga", 0.1667, 0.8333, 0.5155], ["Ga", 0.0, 0.0, 0.5155], ["Ga", 0.1667, 0.3333, 0.5155], ["Ga", 0.3333, 0.6667, 0.5155], ["Ga", 0.3333, 0.1667, 0.5155], ["Ga", 0.5, 0.5, 0.5155], ["Ga", 0.6667, 0.8333, 0.5155], ["Ga", 0.5, 0.0, 0.5155], ["Ga", 0.6667, 0.3333, 0.5155], ["Ga", 0.8333, 0.6667, 0.5155], ["Ga", 0.8333, 0.1667, 0.5155], ["N", 0.1667, 0.6667, 0.5011], ["N", 0.3333, 1.0, 0.5011], ["N", 0.1667, 0.1667, 0.5011], ["N", 0.3333, 0.5, 0.5011], ["N", 0.5, 0.8333, 0.5011], ["N", 0.5, 0.3333, 0.5011], ["N", 0.6667, 0.6667, 0.5011], ["N", 0.8333, 1.0, 0.5011], ["N", 0.6667, 0.1667, 0.5011], ["N", 0.8333, 0.5, 0.5011], ["N", 0.0, 0.8333, 0.5011], ["N", 1.0, 0.3333, 0.5011], ["Ga", 0.1667, 0.6667, 0.457], ["Ga", 0.3333, 1.0, 0.457], ["Ga", 0.1667, 0.1667, 0.457], ["Ga", 0.3333, 0.5, 0.457], ["Ga", 0.5, 0.8333, 0.457], ["Ga", 0.5, 0.3333, 0.457], ["Ga", 0.6667, 0.6667, 0.457], ["Ga", 0.8333, 1.0, 0.457], ["Ga", 0.6667, 0.1667, 0.457], ["Ga", 0.8333, 0.5, 0.457], ["Ga", 0.0, 0.8333, 0.457], ["Ga", 1.0, 0.3333, 0.457], ["N", 0.0, 0.5, 0.4425], ["N", 0.1667, 0.8333, 0.4425], ["N", 0.0, 0.0, 0.4425], ["N", 0.1667, 0.3333, 0.4425], ["N", 0.3333, 0.6667, 0.4425], ["N", 0.3333, 0.1667, 0.4425], ["N", 0.5, 0.5, 0.4425], ["N", 0.6667, 0.8333, 0.4425], ["N", 0.5, 0.0, 0.4425], ["N", 0.6667, 0.3333, 0.4425], ["N", 0.8333, 0.6667, 0.4425], ["N", 0.8333, 0.1667, 0.4425], ["Ga", 0.0, 0.5, 0.3984], ["Ga", 0.1667, 0.8333, 0.3984], ["Ga", 0.0, 0.0, 0.3984], ["Ga", 0.1667, 0.3333, 0.3984], ["Ga", 0.3333, 0.6667, 0.3984], ["Ga", 0.3333, 0.1667, 0.3984], ["Ga", 0.5, 0.5, 0.3984], ["Ga", 0.6667, 0.8333, 0.3984], ["Ga", 0.5, 0.0, 0.3984], ["Ga", 0.6667, 0.3333, 0.3984], ["Ga", 0.8333, 0.6667, 0.3984], ["Ga", 0.8333, 0.1667, 0.3984], ["N", 0.1667, 0.6667, 0.384], ["N", 0.3333, 1.0, 0.384], ["N", 0.1667, 0.1667, 0.384], ["N", 0.3333, 0.5, 0.384], ["N", 0.5, 0.8333, 0.384], ["N", 0.5, 0.3333, 0.384], ["N", 0.6667, 0.6667, 0.384], ["N", 0.8333, 1.0, 0.384], ["N", 0.6667, 0.1667, 0.384], ["N", 0.8333, 0.5, 0.384], ["N", 0.0, 0.8333, 0.384], ["N", 1.0, 0.3333, 0.384], ["H", 0.3333, 1.0, 0.361], ["H", 0.1667, 0.1667, 0.361], ["H", 0.3333, 0.5, 0.361], ["H", 0.5, 0.8333, 0.361], ["H", 0.6667, 0.6667, 0.361], ["H", 0.6667, 0.1667, 0.361], ["H", 0.8333, 0.5, 0.361], ["H", 0.0, 0.8333, 0.361], ["H", 1.0, 0.3333, 0.361], ["Ga", 0.9979, 0.5045, 0.0002], ["Ga", 0.1663, 0.8344, 0.999], ["Ga", 0.003, 0.0057, 0.9994], ["Ga", 0.1678, 0.3388, 0.0008], ["Ga", 0.3307, 0.6692, 0.0017], ["Ga", 0.3343, 0.1674, 0.0005], ["Ga", 0.5001, 0.5038, 0.0002], ["Ga", 0.6659, 0.8372, 0.9989], ["Ga", 0.5015, 0.0043, 0.9996], ["Ga", 0.6685, 0.3374, 0.9996], ["Ga", 0.8324, 0.6694, 0.9997], ["Ga", 0.8375, 0.1729, 0.0024], ["N", 0.1651, 0.67, 0.0148], ["N", 0.3334, 0.9996, 0.014], ["N", 0.1684, 0.1702, 0.0148], ["N", 0.3342, 0.5044, 0.0153], ["N", 0.5002, 0.8374, 0.0142], ["N", 0.5003, 0.336, 0.0138], ["N", 0.6676, 0.6723, 0.0142], ["N", 0.8339, 0.0007, 0.0141], ["N", 0.6662, 0.1696, 0.0147], ["N", 0.8324, 0.5041, 0.015], ["N", 0.0018, 0.8372, 0.014], ["N", 0.0025, 0.3407, 0.0151], ["Ga", 0.1662, 0.6672, 0.0586], ["Ga", 0.3331, 0.9994, 0.0583], ["Ga", 0.1667, 0.1668, 0.0585], ["Ga", 0.3336, 0.5004, 0.0588], ["Ga", 0.5006, 0.8342, 0.0583], ["Ga", 0.5003, 0.3339, 0.0581], ["Ga", 0.6672, 0.6678, 0.0582], ["Ga", 0.8335, 0.9992, 0.0583], ["Ga", 0.6661, 0.167, 0.0586], ["Ga", 0.8333, 0.5006, 0.0585], ["Ga", 0.0004, 0.8337, 0.058], ["Ga", 0.0009, 0.3349, 0.0588], ["N", 0.0, 0.5, 0.073], ["N", 0.1667, 0.8333, 0.073], ["N", 0.0, 0.0, 0.073], ["N", 0.1667, 0.3333, 0.073], ["N", 0.3333, 0.6667, 0.073], ["N", 0.3333, 0.1667, 0.073], ["N", 0.5, 0.5, 0.073], ["N", 0.6667, 0.8333, 0.073], ["N", 0.5, 0.0, 0.073], ["N", 0.6667, 0.3333, 0.073], ["N", 0.8333, 0.6667, 0.073], ["N", 0.8333, 0.1667, 0.073], ["Ga", 0.0, 0.5, 0.1171], ["Ga", 0.1667, 0.8333, 0.1171], ["Ga", 0.0, 0.0, 0.1171], ["Ga", 0.1667, 0.3333, 0.1171], ["Ga", 0.3333, 0.6667, 0.1171], ["Ga", 0.3333, 0.1667, 0.1171], ["Ga", 0.5, 0.5, 0.1171], ["Ga", 0.6667, 0.8333, 0.1171], ["Ga", 0.5, 0.0, 0.1171], ["Ga", 0.6667, 0.3333, 0.1171], ["Ga", 0.8333, 0.6667, 0.1171], ["Ga", 0.8333, 0.1667, 0.1171], ["N", 0.1667, 0.6667, 0.1316], ["N", 0.3333, 1.0, 0.1316], ["N", 0.1667, 0.1667, 0.1316], ["N", 0.3333, 0.5, 0.1316], ["N", 0.5, 0.8333, 0.1316], ["N", 0.5, 0.3333, 0.1316], ["N", 0.6667, 0.6667, 0.1316], ["N", 0.8333, 1.0, 0.1316], ["N", 0.6667, 0.1667, 0.1316], ["N", 0.8333, 0.5, 0.1316], ["N", 0.0, 0.8333, 0.1316], ["N", 1.0, 0.3333, 0.1316], ["Ga", 0.1667, 0.6667, 0.1757], ["Ga", 0.3333, 1.0, 0.1757], ["Ga", 0.1667, 0.1667, 0.1757], ["Ga", 0.3333, 0.5, 0.1757], ["Ga", 0.5, 0.8333, 0.1757], ["Ga", 0.5, 0.3333, 0.1757], ["Ga", 0.6667, 0.6667, 0.1757], ["Ga", 0.8333, 1.0, 0.1757], ["Ga", 0.6667, 0.1667, 0.1757], ["Ga", 0.8333, 0.5, 0.1757], ["Ga", 0.0, 0.8333, 0.1757], ["Ga", 1.0, 0.3333, 0.1757], ["N", 0.0, 0.5, 0.1901], ["N", 0.1667, 0.8333, 0.1901], ["N", 0.0, 0.0, 0.1901], ["N", 0.1667, 0.3333, 0.1901], ["N", 0.3333, 0.6667, 0.1901], ["N", 0.3333, 0.1667, 0.1901], ["N", 0.5, 0.5, 0.1901], ["N", 0.6667, 0.8333, 0.1901], ["N", 0.5, 0.0, 0.1901], ["N", 0.6667, 0.3333, 0.1901], ["N", 0.8333, 0.6667, 0.1901], ["N", 0.8333, 0.1667, 0.1901], ["Ga", 0.0, 0.5, 0.2342], ["Ga", 0.1667, 0.8333, 0.2342], ["Ga", 0.0, 0.0, 0.2342], ["Ga", 0.1667, 0.3333, 0.2342], ["Ga", 0.3333, 0.6667, 0.2342], ["Ga", 0.3333, 0.1667, 0.2342], ["Ga", 0.5, 0.5, 0.2342], ["Ga", 0.6667, 0.8333, 0.2342], ["Ga", 0.5, 0.0, 0.2342], ["Ga", 0.6667, 0.3333, 0.2342], ["Ga", 0.8333, 0.6667, 0.2342], ["Ga", 0.8333, 0.1667, 0.2342], ["N", 0.1667, 0.6667, 0.2487], ["N", 0.3333, 1.0, 0.2487], ["N", 0.1667, 0.1667, 0.2487], ["N", 0.3333, 0.5, 0.2487], ["N", 0.5, 0.8333, 0.2487], ["N", 0.5, 0.3333, 0.2487], ["N", 0.6667, 0.6667, 0.2487], ["N", 0.8333, 1.0, 0.2487], ["N", 0.6667, 0.1667, 0.2487], ["N", 0.8333, 0.5, 0.2487], ["N", 0.0, 0.8333, 0.2487], ["N", 1.0, 0.3333, 0.2487], ["H", 0.3333, 1.0, 0.2717], ["H", 0.1667, 0.1667, 0.2717], ["H", 0.3333, 0.5, 0.2717], ["H", 0.5, 0.8333, 0.2717], ["H", 0.6667, 0.6667, 0.2717], ["H", 0.6667, 0.1667, 0.2717], ["H", 0.8333, 0.5, 0.2717], ["H", 0.0, 0.8333, 0.2717], ["H", 1.0, 0.3333, 0.2717], ["O", 0.7447, 0.468, 0.7207], ["O", 0.2331, 0.4042, 0.7799], ["Hf", 0.1643, 0.5, 0.7497], ["O", 0.7734, 0.7785, 0.8458], ["Zr", 0.5084, 0.3595, 0.8806], ["O", 0.4422, 0.9529, 0.6703], ["O", 0.7184, 0.0319, 0.8444], ["Hf", 0.5893, 0.6211, 0.8285], ["O", 0.8699, 0.6811, 0.6745], ["O", 0.5641, 0.8703, 0.7781], ["Zr", 0.8264, 0.4415, 0.9271], ["O", 0.9432, 0.4078, 0.7328], ["O", 0.837, 0.0581, 0.9034], ["O", 0.1242, 0.322, 0.7239], ["Hf", 0.7333, 0.6143, 0.7542], ["O", 0.8188, 0.7522, 0.7878], ["O", 0.2297, 0.6366, 0.788], ["O", 0.2749, 0.1408, 0.8517], ["O", 0.1801, 0.337, 0.96], ["Hf", 0.3889, 0.3861, 0.7674], ["Hf", 0.515, 0.3451, 0.7013], ["O", 0.9905, 0.6717, 0.9068], ["O", 0.4802, 0.1526, 0.897], ["O", 0.5096, 0.0202, 0.9564], ["Hf", 0.8723, 0.1798, 0.8167], ["O", 0.0222, 0.4493, 0.9064], ["Hf", 0.9571, 0.2694, 0.8871], ["O", 0.8453, 0.6902, 0.9585], ["O", 0.7514, 0.1454, 0.7323], ["Hf", 0.9357, 0.2583, 0.701], ["O", 0.3802, 0.3381, 0.9118], ["O", 0.1682, 0.832, 0.9554], ["O", 0.9601, 0.0585, 0.842], ["O", 0.2573, 0.6978, 0.8443], ["Hf", 0.7192, 0.9547, 0.7488], ["O", 0.001, 0.5309, 0.9588], ["Hf", 0.0932, 0.0386, 0.8718], ["O", 0.5618, 0.255, 0.8415], ["O", 0.558, 0.2155, 0.7315], ["Hf", 0.8863, 0.6811, 0.8663], ["O", 0.5173, 0.5056, 0.6751], ["O", 0.3503, 0.6212, 0.7289], ["O", 0.7167, 0.5362, 0.8397], ["Hf", 0.7371, 0.8998, 0.8743], ["O", 0.0273, 0.013, 0.9576], ["Hf", 0.3555, 0.0155, 0.9287], ["O", 0.4539, 0.4644, 0.8522], ["Zr", 0.2796, 0.0444, 0.7524], ["O", 0.9587, 0.5641, 0.8409], ["Zr", 0.4039, 0.7666, 0.8764], ["O", 0.7653, 0.1394, 0.6735], ["Hf", 0.7486, 0.3149, 0.7533], ["O", 0.9036, 0.8554, 0.8947], ["O", 0.3219, 0.6747, 0.9596], ["O", 0.3094, 0.607, 0.9057], ["Zr", 0.1071, 0.5201, 0.8254], ["O", 0.1415, 0.0077, 0.7886], ["O", 0.5714, 0.9533, 0.8942], ["Hf", 0.993, 0.8368, 0.9348], ["O", 0.5132, 0.7546, 0.8373], ["O", 0.911, 0.0496, 0.7148], ["Hf", 0.8938, 0.8573, 0.7008], ["O", 0.345, 0.9545, 0.7879], ["O", 0.3284, 0.2132, 0.6748], ["O", 0.8416, 0.1726, 0.9617], ["O", 0.9567, 0.3909, 0.7953], ["O", 0.7028, 0.8044, 0.6747], ["Hf", 0.4802, 0.6627, 0.9364], ["Hf", 0.9579, 0.5941, 0.7035], ["O", 0.5297, 0.5046, 0.7315], ["O", 0.0368, 0.8593, 0.8444], ["O", 0.6945, 0.3566, 0.9589], ["O", 0.917, 0.7268, 0.7308], ["O", 0.0987, 0.2041, 0.8961], ["O", 0.4449, 0.9743, 0.842], ["O", 0.2937, 0.8317, 0.9055], ["Hf", 0.312, 0.7798, 0.7027], ["O", 0.1154, 0.9923, 0.725], ["Hf", 0.9569, 0.9241, 0.8073], ["O", 0.7113, 0.2079, 0.7944], ["Hf", 0.6962, 0.0495, 0.9358], ["O", 0.7094, 0.7749, 0.732], ["O", 0.0379, 0.9889, 0.6708], ["Hf", 0.1623, 0.6442, 0.9284], ["O", 0.6366, 0.8492, 0.9559], ["O", 0.1477, 0.7556, 0.676], ["O", 0.5507, 0.5512, 0.7867], ["O", 0.9642, 0.4442, 0.6752], ["Hf", 0.3755, 0.1003, 0.8209], ["Hf", 0.2065, 0.2114, 0.9349], ["O", 0.8109, 0.2814, 0.8525], ["O", 0.1777, 0.0133, 0.9108], ["Hf", 0.5788, 0.0805, 0.7003], ["Zr", 0.7695, 0.4012, 0.8218], ["O", 0.3308, 0.2449, 0.7307], ["O", 0.3644, 0.959, 0.7246], ["O", 0.579, 0.7296, 0.8953], ["O", 0.0523, 0.3321, 0.8449], ["O", 0.748, 0.4651, 0.7799], ["O", 0.6034, 0.2639, 0.6736], ["O", 0.4037, 0.2272, 0.7855], ["O", 0.7145, 0.4856, 0.8959], ["O", 0.0725, 0.2508, 0.6695], ["Hf", 0.615, 0.125, 0.8677], ["Hf", 0.5285, 0.6719, 0.702], ["O", 0.8674, 0.0414, 0.7851], ["O", 0.1377, 0.6577, 0.7281], ["O", 0.3284, 0.1458, 0.9587], ["O", 0.505, 0.5344, 0.9598], ["Zr", 0.4022, 0.8184, 0.8045], ["Hf", 0.1514, 0.1636, 0.7011], ["O", 0.756, 0.2351, 0.9076], ["O", 0.3828, 0.6771, 0.673], ["O", 0.5599, 0.8872, 0.7145]]}, "structure_after_r2scan": {"lattice_angstrom": [[9.567, 5.524, 0.0], [-9.567, 5.524, 0.0], [0.0, 0.0, 44.35]], "sites_fractional": [["Ga", 0.9963, 0.4896, 0.6329], ["Ga", 0.1621, 0.8217, 0.6355], ["Ga", 0.0071, 0.9983, 0.631], ["Ga", 0.1547, 0.322, 0.6319], ["Ga", 0.3386, 0.6636, 0.6325], ["Ga", 0.3316, 0.1681, 0.6345], ["Ga", 0.4998, 0.4975, 0.6328], ["Ga", 0.6721, 0.829, 0.6332], ["Ga", 0.4912, 0.9897, 0.6299], ["Ga", 0.6598, 0.3213, 0.6331], ["Ga", 0.8337, 0.6622, 0.6324], ["Ga", 0.8231, 0.1579, 0.6325], ["N", 0.167, 0.6582, 0.6191], ["N", 0.3236, 0.9955, 0.6194], ["N", 0.1687, 0.1654, 0.6171], ["N", 0.3282, 0.491, 0.6195], ["N", 0.5051, 0.8289, 0.6175], ["N", 0.4989, 0.3309, 0.6185], ["N", 0.6668, 0.6615, 0.6179], ["N", 0.8362, 0.9974, 0.619], ["N", 0.6588, 0.1581, 0.6171], ["N", 0.8287, 0.4913, 0.6194], ["N", 0.0014, 0.8274, 0.6179], ["N", 0.9907, 0.3242, 0.6173], ["Ga", 0.1667, 0.6659, 0.5748], ["Ga", 0.3305, 0.9996, 0.5749], ["Ga", 0.1676, 0.1668, 0.5738], ["Ga", 0.3326, 0.4987, 0.5747], ["Ga", 0.5012, 0.8327, 0.5738], ["Ga", 0.4997, 0.3329, 0.5745], ["Ga", 0.6669, 0.6661, 0.5741], ["Ga", 0.8336, 0.9998, 0.5745], ["Ga", 0.666, 0.1662, 0.5737], ["Ga", 0.8325, 0.4987, 0.5747], ["Ga", 0.0009, 0.8324, 0.5742], ["Ga", 0.9987, 0.3324, 0.5738], ["N", 0.0, 0.5, 0.5597], ["N", 0.1667, 0.8333, 0.5597], ["N", 0.0, 0.0, 0.5597], ["N", 0.1667, 0.3333, 0.5597], ["N", 0.3333, 0.6667, 0.5597], ["N", 0.3333, 0.1667, 0.5597], ["N", 0.5, 0.5, 0.5597], ["N", 0.6667, 0.8333, 0.5597], ["N", 0.5, 0.0, 0.5597], ["N", 0.6667, 0.3333, 0.5597], ["N", 0.8333, 0.6667, 0.5597], ["N", 0.8333, 0.1667, 0.5597], ["Ga", 0.0, 0.5, 0.5155], ["Ga", 0.1667, 0.8333, 0.5155], ["Ga", 0.0, 0.0, 0.5155], ["Ga", 0.1667, 0.3333, 0.5155], ["Ga", 0.3333, 0.6667, 0.5155], ["Ga", 0.3333, 0.1667, 0.5155], ["Ga", 0.5, 0.5, 0.5155], ["Ga", 0.6667, 0.8333, 0.5155], ["Ga", 0.5, 0.0, 0.5155], ["Ga", 0.6667, 0.3333, 0.5155], ["Ga", 0.8333, 0.6667, 0.5155], ["Ga", 0.8333, 0.1667, 0.5155], ["N", 0.1667, 0.6667, 0.5011], ["N", 0.3333, 1.0, 0.5011], ["N", 0.1667, 0.1667, 0.5011], ["N", 0.3333, 0.5, 0.5011], ["N", 0.5, 0.8333, 0.5011], ["N", 0.5, 0.3333, 0.5011], ["N", 0.6667, 0.6667, 0.5011], ["N", 0.8333, 1.0, 0.5011], ["N", 0.6667, 0.1667, 0.5011], ["N", 0.8333, 0.5, 0.5011], ["N", 0.0, 0.8333, 0.5011], ["N", 1.0, 0.3333, 0.5011], ["Ga", 0.1667, 0.6667, 0.457], ["Ga", 0.3333, 1.0, 0.457], ["Ga", 0.1667, 0.1667, 0.457], ["Ga", 0.3333, 0.5, 0.457], ["Ga", 0.5, 0.8333, 0.457], ["Ga", 0.5, 0.3333, 0.457], ["Ga", 0.6667, 0.6667, 0.457], ["Ga", 0.8333, 1.0, 0.457], ["Ga", 0.6667, 0.1667, 0.457], ["Ga", 0.8333, 0.5, 0.457], ["Ga", 0.0, 0.8333, 0.457], ["Ga", 1.0, 0.3333, 0.457], ["N", 0.0, 0.5, 0.4425], ["N", 0.1667, 0.8333, 0.4425], ["N", 0.0, 0.0, 0.4425], ["N", 0.1667, 0.3333, 0.4425], ["N", 0.3333, 0.6667, 0.4425], ["N", 0.3333, 0.1667, 0.4425], ["N", 0.5, 0.5, 0.4425], ["N", 0.6667, 0.8333, 0.4425], ["N", 0.5, 0.0, 0.4425], ["N", 0.6667, 0.3333, 0.4425], ["N", 0.8333, 0.6667, 0.4425], ["N", 0.8333, 0.1667, 0.4425], ["Ga", 0.0, 0.5, 0.3984], ["Ga", 0.1667, 0.8333, 0.3984], ["Ga", 0.0, 0.0, 0.3984], ["Ga", 0.1667, 0.3333, 0.3984], ["Ga", 0.3333, 0.6667, 0.3984], ["Ga", 0.3333, 0.1667, 0.3984], ["Ga", 0.5, 0.5, 0.3984], ["Ga", 0.6667, 0.8333, 0.3984], ["Ga", 0.5, 0.0, 0.3984], ["Ga", 0.6667, 0.3333, 0.3984], ["Ga", 0.8333, 0.6667, 0.3984], ["Ga", 0.8333, 0.1667, 0.3984], ["N", 0.1667, 0.6667, 0.384], ["N", 0.3333, 1.0, 0.384], ["N", 0.1667, 0.1667, 0.384], ["N", 0.3333, 0.5, 0.384], ["N", 0.5, 0.8333, 0.384], ["N", 0.5, 0.3333, 0.384], ["N", 0.6667, 0.6667, 0.384], ["N", 0.8333, 1.0, 0.384], ["N", 0.6667, 0.1667, 0.384], ["N", 0.8333, 0.5, 0.384], ["N", 0.0, 0.8333, 0.384], ["N", 1.0, 0.3333, 0.384], ["H", 0.3333, 1.0, 0.361], ["H", 0.1667, 0.1667, 0.361], ["H", 0.3333, 0.5, 0.361], ["H", 0.5, 0.8333, 0.361], ["H", 0.6667, 0.6667, 0.361], ["H", 0.6667, 0.1667, 0.361], ["H", 0.8333, 0.5, 0.361], ["H", 0.0, 0.8333, 0.361], ["H", 1.0, 0.3333, 0.361], ["Ga", 0.9999, 0.5075, 0.9996], ["Ga", 0.1679, 0.8366, 0.9986], ["Ga", 0.0045, 0.0073, 0.9993], ["Ga", 0.1691, 0.3412, 0.0014], ["Ga", 0.3325, 0.6712, 0.0016], ["Ga", 0.3361, 0.1699, 0.0006], ["Ga", 0.5022, 0.5063, 0.0003], ["Ga", 0.6678, 0.8399, 0.9991], ["Ga", 0.5036, 0.0067, 0.9994], ["Ga", 0.6711, 0.3398, 0.9996], ["Ga", 0.8347, 0.672, 0.9989], ["Ga", 0.8387, 0.1752, 0.0024], ["N", 0.1671, 0.6725, 0.0146], ["N", 0.3351, 0.0016, 0.0137], ["N", 0.1699, 0.172, 0.0148], ["N", 0.3364, 0.5068, 0.0154], ["N", 0.5019, 0.8396, 0.0141], ["N", 0.5025, 0.3384, 0.0137], ["N", 0.6703, 0.675, 0.014], ["N", 0.836, 0.0033, 0.014], ["N", 0.6675, 0.1715, 0.0148], ["N", 0.8348, 0.5072, 0.0147], ["N", 0.0038, 0.8392, 0.0137], ["N", 0.0036, 0.3434, 0.0151], ["Ga", 0.1663, 0.6674, 0.0585], ["Ga", 0.3333, 0.9995, 0.0581], ["Ga", 0.1668, 0.167, 0.0585], ["Ga", 0.3339, 0.5008, 0.0589], ["Ga", 0.5007, 0.8345, 0.0583], ["Ga", 0.5007, 0.3342, 0.0581], ["Ga", 0.6678, 0.6682, 0.0581], ["Ga", 0.8337, 0.9996, 0.0583], ["Ga", 0.6661, 0.1672, 0.0585], ["Ga", 0.8337, 0.5012, 0.0583], ["Ga", 0.0006, 0.8339, 0.0578], ["Ga", 0.0009, 0.3354, 0.0588], ["N", 0.0, 0.5, 0.073], ["N", 0.1667, 0.8333, 0.073], ["N", 0.0, 0.0, 0.073], ["N", 0.1667, 0.3333, 0.073], ["N", 0.3333, 0.6667, 0.073], ["N", 0.3333, 0.1667, 0.073], ["N", 0.5, 0.5, 0.073], ["N", 0.6667, 0.8333, 0.073], ["N", 0.5, 0.0, 0.073], ["N", 0.6667, 0.3333, 0.073], ["N", 0.8333, 0.6667, 0.073], ["N", 0.8333, 0.1667, 0.073], ["Ga", 0.0, 0.5, 0.1171], ["Ga", 0.1667, 0.8333, 0.1171], ["Ga", 0.0, 0.0, 0.1171], ["Ga", 0.1667, 0.3333, 0.1171], ["Ga", 0.3333, 0.6667, 0.1171], ["Ga", 0.3333, 0.1667, 0.1171], ["Ga", 0.5, 0.5, 0.1171], ["Ga", 0.6667, 0.8333, 0.1171], ["Ga", 0.5, 0.0, 0.1171], ["Ga", 0.6667, 0.3333, 0.1171], ["Ga", 0.8333, 0.6667, 0.1171], ["Ga", 0.8333, 0.1667, 0.1171], ["N", 0.1667, 0.6667, 0.1316], ["N", 0.3333, 1.0, 0.1316], ["N", 0.1667, 0.1667, 0.1316], ["N", 0.3333, 0.5, 0.1316], ["N", 0.5, 0.8333, 0.1316], ["N", 0.5, 0.3333, 0.1316], ["N", 0.6667, 0.6667, 0.1316], ["N", 0.8333, 1.0, 0.1316], ["N", 0.6667, 0.1667, 0.1316], ["N", 0.8333, 0.5, 0.1316], ["N", 0.0, 0.8333, 0.1316], ["N", 1.0, 0.3333, 0.1316], ["Ga", 0.1667, 0.6667, 0.1757], ["Ga", 0.3333, 1.0, 0.1757], ["Ga", 0.1667, 0.1667, 0.1757], ["Ga", 0.3333, 0.5, 0.1757], ["Ga", 0.5, 0.8333, 0.1757], ["Ga", 0.5, 0.3333, 0.1757], ["Ga", 0.6667, 0.6667, 0.1757], ["Ga", 0.8333, 1.0, 0.1757], ["Ga", 0.6667, 0.1667, 0.1757], ["Ga", 0.8333, 0.5, 0.1757], ["Ga", 0.0, 0.8333, 0.1757], ["Ga", 1.0, 0.3333, 0.1757], ["N", 0.0, 0.5, 0.1901], ["N", 0.1667, 0.8333, 0.1901], ["N", 0.0, 0.0, 0.1901], ["N", 0.1667, 0.3333, 0.1901], ["N", 0.3333, 0.6667, 0.1901], ["N", 0.3333, 0.1667, 0.1901], ["N", 0.5, 0.5, 0.1901], ["N", 0.6667, 0.8333, 0.1901], ["N", 0.5, 0.0, 0.1901], ["N", 0.6667, 0.3333, 0.1901], ["N", 0.8333, 0.6667, 0.1901], ["N", 0.8333, 0.1667, 0.1901], ["Ga", 0.0, 0.5, 0.2342], ["Ga", 0.1667, 0.8333, 0.2342], ["Ga", 0.0, 0.0, 0.2342], ["Ga", 0.1667, 0.3333, 0.2342], ["Ga", 0.3333, 0.6667, 0.2342], ["Ga", 0.3333, 0.1667, 0.2342], ["Ga", 0.5, 0.5, 0.2342], ["Ga", 0.6667, 0.8333, 0.2342], ["Ga", 0.5, 0.0, 0.2342], ["Ga", 0.6667, 0.3333, 0.2342], ["Ga", 0.8333, 0.6667, 0.2342], ["Ga", 0.8333, 0.1667, 0.2342], ["N", 0.1667, 0.6667, 0.2487], ["N", 0.3333, 1.0, 0.2487], ["N", 0.1667, 0.1667, 0.2487], ["N", 0.3333, 0.5, 0.2487], ["N", 0.5, 0.8333, 0.2487], ["N", 0.5, 0.3333, 0.2487], ["N", 0.6667, 0.6667, 0.2487], ["N", 0.8333, 1.0, 0.2487], ["N", 0.6667, 0.1667, 0.2487], ["N", 0.8333, 0.5, 0.2487], ["N", 0.0, 0.8333, 0.2487], ["N", 1.0, 0.3333, 0.2487], ["H", 0.3333, 1.0, 0.2717], ["H", 0.1667, 0.1667, 0.2717], ["H", 0.3333, 0.5, 0.2717], ["H", 0.5, 0.8333, 0.2717], ["H", 0.6667, 0.6667, 0.2717], ["H", 0.6667, 0.1667, 0.2717], ["H", 0.8333, 0.5, 0.2717], ["H", 0.0, 0.8333, 0.2717], ["H", 1.0, 0.3333, 0.2717], ["O", 0.7508, 0.479, 0.7209], ["O", 0.2664, 0.4307, 0.78], ["Hf", 0.1661, 0.5049, 0.7524], ["O", 0.7986, 0.8112, 0.8422], ["Zr", 0.4979, 0.3589, 0.8807], ["O", 0.4508, 0.9594, 0.6701], ["O", 0.7502, 0.0669, 0.8458], ["Hf", 0.6062, 0.6434, 0.8298], ["O", 0.8719, 0.6835, 0.6732], ["O", 0.5885, 0.8931, 0.7789], ["Zr", 0.825, 0.4475, 0.9264], ["O", 0.9457, 0.4195, 0.7318], ["O", 0.8447, 0.0647, 0.9042], ["O", 0.1242, 0.3284, 0.7262], ["Hf", 0.7588, 0.6376, 0.7545], ["O", 0.8692, 0.7839, 0.7847], ["O", 0.2525, 0.6617, 0.7879], ["O", 0.3011, 0.1725, 0.8544], ["O", 0.1791, 0.3411, 0.9607], ["Hf", 0.4196, 0.413, 0.768], ["Hf", 0.5251, 0.3616, 0.701], ["O", 0.9942, 0.6829, 0.9043], ["O", 0.4856, 0.158, 0.897], ["O", 0.5127, 0.0244, 0.9561], ["Hf", 0.9007, 0.2066, 0.8155], ["O", 0.0271, 0.4598, 0.9062], ["Hf", 0.9609, 0.281, 0.8867], ["O", 0.8515, 0.696, 0.9576], ["O", 0.7585, 0.1587, 0.7321], ["Hf", 0.9447, 0.2722, 0.7007], ["O", 0.3776, 0.3445, 0.9131], ["O", 0.1704, 0.8375, 0.9549], ["O", 0.9926, 0.0905, 0.8392], ["O", 0.279, 0.7162, 0.8438], ["Hf", 0.7383, 0.9723, 0.7481], ["O", 0.0064, 0.5409, 0.9585], ["Hf", 0.1113, 0.0644, 0.8713], ["O", 0.5729, 0.2742, 0.8412], ["O", 0.5566, 0.2215, 0.7321], ["Hf", 0.9171, 0.715, 0.8628], ["O", 0.5213, 0.515, 0.6751], ["O", 0.3602, 0.6339, 0.7292], ["O", 0.7372, 0.566, 0.8413], ["Hf", 0.7471, 0.9137, 0.8734], ["O", 0.0291, 0.0157, 0.9575], ["Hf", 0.361, 0.0243, 0.9285], ["O", 0.469, 0.4856, 0.8525], ["Zr", 0.321, 0.0765, 0.7512], ["O", 0.9752, 0.5865, 0.8368], ["Zr", 0.4161, 0.7797, 0.8774], ["O", 0.7743, 0.1469, 0.6736], ["Hf", 0.7537, 0.3291, 0.7523], ["O", 0.9169, 0.8722, 0.8926], ["O", 0.3267, 0.6786, 0.9595], ["O", 0.3183, 0.616, 0.9054], ["Zr", 0.126, 0.543, 0.8245], ["O", 0.1893, 0.0534, 0.7923], ["O", 0.5825, 0.9682, 0.8927], ["Hf", 0.9974, 0.8432, 0.9334], ["O", 0.5407, 0.7855, 0.8391], ["O", 0.9218, 0.0574, 0.7151], ["Hf", 0.8909, 0.8608, 0.6981], ["O", 0.3725, 0.9793, 0.7864], ["O", 0.3352, 0.2203, 0.6756], ["O", 0.842, 0.1764, 0.9618], ["O", 0.0138, 0.4067, 0.7904], ["O", 0.7082, 0.8117, 0.6741], ["Hf", 0.4865, 0.6684, 0.9364], ["Hf", 0.9682, 0.6033, 0.7029], ["O", 0.5501, 0.5266, 0.7318], ["O", 0.0671, 0.8898, 0.8429], ["O", 0.6999, 0.3592, 0.9591], ["O", 0.9318, 0.7428, 0.7278], ["O", 0.1038, 0.2169, 0.8965], ["O", 0.4599, 0.9976, 0.8405], ["O", 0.3014, 0.8399, 0.9057], ["Hf", 0.3178, 0.7838, 0.7031], ["O", 0.1462, 0.0181, 0.7287], ["Hf", 0.99, 0.9587, 0.8049], ["O", 0.7454, 0.2425, 0.7944], ["Hf", 0.7007, 0.0538, 0.9353], ["O", 0.7228, 0.7895, 0.7323], ["O", 0.0476, 0.997, 0.6717], ["Hf", 0.1682, 0.6501, 0.9283], ["O", 0.6399, 0.8548, 0.9561], ["O", 0.153, 0.7605, 0.6761], ["O", 0.5835, 0.5821, 0.7875], ["O", 0.9708, 0.4519, 0.6745], ["Hf", 0.3804, 0.1172, 0.8198], ["Hf", 0.2046, 0.2152, 0.9358], ["O", 0.8246, 0.3107, 0.8522], ["O", 0.1836, 0.0223, 0.9104], ["Hf", 0.5846, 0.0867, 0.7002], ["Zr", 0.7728, 0.4201, 0.8229], ["O", 0.3482, 0.274, 0.731], ["O", 0.3795, 0.9677, 0.7238], ["O", 0.5922, 0.7445, 0.8959], ["O", 0.0636, 0.3547, 0.8455], ["O", 0.7767, 0.4889, 0.7797], ["O", 0.612, 0.274, 0.6741], ["O", 0.4446, 0.2593, 0.7859], ["O", 0.698, 0.4683, 0.8972], ["O", 0.0853, 0.2645, 0.6708], ["Hf", 0.6272, 0.1451, 0.867], ["Hf", 0.5341, 0.6821, 0.7036], ["O", 0.8914, 0.0644, 0.7839], ["O", 0.1446, 0.6622, 0.7284], ["O", 0.3299, 0.151, 0.9589], ["O", 0.5095, 0.5403, 0.96], ["Zr", 0.424, 0.8427, 0.8046], ["Hf", 0.1602, 0.1743, 0.7036], ["O", 0.7635, 0.2422, 0.907], ["O", 0.3885, 0.6842, 0.6731], ["O", 0.574, 0.8979, 0.7145]]}, "definitions": "The barrier for holes is the channel's valence edge less the insulator's, and that for electrons is the insulator's conduction edge less the channel's. By our own rule, the glass's valence edge passes over one filled level for every 20 anions, which in oxides usually puts it 0.2 to 0.7 eV under the highest, and with nitrogen can put it further. Its conduction edge passes over up to as many empty levels that are spread over fewer than ten atoms.", "notes_on_the_results": {"known_limit": "Against 12 measured cases on GaN and SiC, ten of this method's conduction edges were within about 0.8 eV, as often high as low. MgO's was about 3 eV too low, and that of an oxide of Al and Ti 1.5 eV too high. So a change in the barrier for electrons between insulators was no better than predicting none. "}, "run_times": ["r²SCAN and HSE06 on the channel's crystal (4 atoms): 11 s on 16 vCPUs (Intel Xeon).", "melt, quench and vibrations of the glass with PET-MAD, 6 runs (105 atoms): 1,433 to 2,146 s each on 4 vCPUs (AMD EPYC).", "r²SCAN relaxation of the glass in the DFT code, 6 runs (105 atoms): 159 to 619 s each on 16 vCPUs (AMD EPYC, Intel Xeon).", "levels of the glass in the DFT code, once with HSE06 and twice with dielectric-dependent PBE0, 6 runs (105 atoms): 418 to 557 s each on 16 vCPUs (AMD EPYC).", "melt and quench of the insulator on the channel with PET-MAD, 10 runs (282 atoms): 700 to 2,130 s each on 16 vCPUs (AMD EPYC, Intel Xeon).", "r²SCAN relaxation of the stack in the DFT code, 10 runs (372 atoms): 416 to 819 s each on 16 vCPUs (AMD EPYC, Intel Xeon)."]}